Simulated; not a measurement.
{"formula": "La3Ti2O7", "space_group": "I4/mmm", "property": "phonon-limited electrical resistivity", "method": {"name": "An attempt at harmonic phonons and their coupling to the electrons by linear response in r²SCAN, without spin–orbit coupling", "program": "dft", "known_error": "In our tests, several metals that have been made had an imaginary phonon in PBEsol, and of the 48 that didn't, three had one in r²SCAN."}, "notes": ["The run wasn't on the structure given, but on the one to which it relaxes again in r²SCAN without moments.", "The remaining notes are on the crystal's structure and ground state.", "Without a U, r²SCAN can turn an insulating oxide or halide with moments into a metal.", "r²SCAN can give a metal moments that are too large, or that the real one lacks, and can choose the wrong order."], "structure": {"cell": {"a": 3.924, "c": 20.527}, "sites": [["La", "2a", 0, 0, 0], ["La", "4e", 0, 0, 0.1846], ["Ti", "4e", 0, 0, 0.4032], ["O", "2b", 0, 0, 0.5], ["O", "4e", 0, 0, 0.2984], ["O", "8g", 0, 0.5, 0.0973]], "relaxed_in": "r²SCAN", "starting_structure": "a calculated one from the Alexandria database"}, "values": {"resistivity_300K_microohm_cm": null}, "ground_state": {"method": "r²SCAN", "program": "dft", "energy_above_hull_meV_per_atom": 73, "magnetic_order": "antiferromagnetic"}, "notes_on_the_results": {"notes": ["No value is given. The ground state has moments, which a run in PBEsol didn't keep, and this calculation is of the crystal without them.", "Its phonons are real at the calculated wavevectors but come out imaginary between them, as they do in a crystal that is nearly unstable, or on a mesh that is too coarse. One such is 10.4i meV, which may be a real instability or the interpolation's fault. There were 2 runs, in which the phonons' mesh, the k-points and the Fermi surface's mesh stood for supercells of the following widths. At 12, 35 and 94 Å, some phonons came out imaginary between the calculated wavevectors. At 17, 34 and 103 Å, the same happened. No larger mesh was tried, by our limits on a calculation's memory and time."]}, "run_times": {"this_property": ["r²SCAN single point, 2 runs (12 atoms): 15 s (64 k-points) and 45 s (675 k-points) on 4 vCPUs (Intel Xeon).", "r²SCAN relaxation (12 atoms, 256 k-points, 5 steps): 11 s on 16 vCPUs (Intel Xeon).", "r²SCAN DFPT electron–phonon coupling with its ground state, Boltzmann resistivity and Eliashberg equations, completed despite an imaginary phonon, 2 runs (12 atoms): 50 min (243 k-points, 9-point q-mesh, 4,608-point fine k- and q-mesh) and 59 min (200 k-points, 25-point q-mesh, 5,400-point fine k- and q-mesh) on 60 vCPUs (Intel Xeon).", "Together these used 109 vCPU-hours."]}}